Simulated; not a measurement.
{"formula": "TlEuS2", "space_group": "R-3m", "property": "vacancy", "of": {"defect": "S vacancy", "charge": 0}, "method": {"name": "r²SCAN+rVV10 supercell, relaxed in a fixed cell", "program": "dft", "known_error": "In 25 pure metals the vacancy's energy was 0.3 eV from the measured one on average and up to 1.1 eV off; no alloy or metallic compound was checked, and of magnetic compounds only two oxides, whose O vacancies were 0.3 and 0.9 eV too high."}, "notes": ["It is in an antiferromagnetic supercell of 56 atoms that repeats every 11.0 Å.", "Without a U, a semilocal functional misjudges the 4f shell of Eu. So a vacancy that changes the number of 4f electrons may be 1 eV or more off, and in an oxide one that adds to them is probably too cheap.", "In the compound the chemical potential of S is at most its element's, and wherever it is lower, the vacancy costs less by as much.", "The values leave out spin–orbit coupling.", "The remaining notes are on the crystal's structure and ground state.", "r²SCAN can make the volume of a compound of divalent Eu 5% too small. It also binds trivalent Eu too weakly, by about 0.6 eV for each Eu atom beyond its usual error, in our test against measurement."], "caution": "The crystal's structure or ground state is in some doubt; see the notes after the results.", "values": {"formation_energy_with_its_atom_put_in_its_element_eV": 1.09, "the_same_with_no_atom_moved_eV": 1.63, "element_as": "orthorhombic S₈ (space group Fddd)", "change_of_net_moment_muB": 0.4}, "structure": {"cell": {"a": 4.145, "c": 21.399}, "sites": [["Tl", "3a", 0, 0, 0], ["Eu", "3b", 0, 0, 0.5], ["S", "6c", 0, 0, 0.2362]], "relaxed_in": "r²SCAN+rVV10", "starting_structure": "a calculated one from the Materials Project"}, "ground_state": {"method": "r²SCAN+rVV10", "program": "dft", "energy_above_hull_meV_per_atom": 34, "magnetic_order": "antiferromagnetic"}, "notes_on_the_results": {"notes": ["Relaxing moves the nearest atoms: 3 Eu by 0.20 Å outwards; 3 Tl by 0.05 Å outwards.", "A learned potential (PET-OMat) gave DFT its first guess, and found no other low minimum by pushing the atoms around this vacancy.", "The remaining notes are on the crystal's structure and ground state.", "Its Eu has a moment of about 6 μB, which marks it as trivalent, or nearly so. The real trivalent ion has no moment in its ground state, since its orbital moment, which is left out here, cancels its spin. r²SCAN+rVV10 also puts its one empty majority-spin 4f level at or just above the Fermi level, which closes any real gap or makes it far too narrow.", "r²SCAN puts europium's filled 4f states too high, which often closes a gap. In that functional the crystal's electrons nearly fill whole bands, so the real one may well be a semiconductor.", "r²SCAN+rVV10 can choose the wrong magnetic order in a metal."]}, "run_times": {"this_property": ["The learned potential PET-OMat, relaxations of a supercell with a vacancy (55 atoms, 1 defect position): 32 s on 16 vCPUs (Intel Xeon).", "r²SCAN+rVV10 relaxation in a fixed cell, 2 runs (12 k-points, spin-polarised): 2.0 min (56 atoms, 4 steps) and 2.6 min (55 atoms, 5 steps) on 16 vCPUs (AMD EPYC).", "r²SCAN+rVV10 single point, 3 runs (spin-polarised): from 9 s (8 atoms, 84 k-points) to 83 s (8 atoms, 840 k-points) on 16 vCPUs (AMD EPYC), summing to 2.8 min.", "r²SCAN+rVV10 single point (55 atoms, 120 k-points, spin-polarised): 6.6 min on 32 vCPUs (AMD EPYC).", "Together these used 5.7 vCPU-hours.", "Its runs, timed or not, include those on the perfect crystal, but not any shared ones behind its element's energy."]}}